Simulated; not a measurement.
{"series": "The ions of ZnMe₂₋ₙ(dmae)ₙ, in the gas", "what_changes": "the number of Me ligands that dmae replaces, n", "about": "These values are gathered from the members' own records, and the series may have further members that aren't given here. A pair of members is compared in the methods that have both. The methods disagree on it if two put it in opposite orders, each by more than any stated margin, and it's otherwise too close to tell if one is within that margin. Signs are counted likewise. A percentage is null where the mean size is within the margin. Agreement between methods doesn't show that they're right.", "quantities": [{"quantity": "the vertical ionisation energy, in eV", "methods_and_checks": ["Single points in PySCF, in a triple-zeta basis with diffuse functions (quadruple zeta for CCSD(T)), on ωB97X-D3(BJ) structures, with a shared spin–orbit shift and, unless the value is vertical, zero-point energy. A member may never have been made. The check that follows covers only the members that are marked as within it. On 58 measured vertical ionisation energies of main-group molecules (all closed-shell, and mostly halides, hydrides and organics), ωB97M-V is off by a mean of 0.14 eV (1.3%), which passes the limit of 3% that was set beforehand, as do its trends."], "members": [{"member": "ZnMe2", "note": "It's within the check.", "ωB97M-V": 9.5, "PBE0-D3(BJ)": 9.26, "r²SCAN-D4": 9.19, "B2GP-PLYP-D3(BJ)": 9.39, "CCSD(T)": 9.48}, {"member": "ZnMe(dmae)", "ωB97M-V": 8.72, "PBE0-D3(BJ)": 8.45, "r²SCAN-D4": 8.18, "B2GP-PLYP-D3(BJ)": 8.81}, {"member": "Zn(dmae)2", "ωB97M-V": 8.17, "PBE0-D3(BJ)": 7.62, "r²SCAN-D4": 7.27, "B2GP-PLYP-D3(BJ)": 8.28}], "agreement": {"margin": 0.05, "all methods": {"on_each_member's_sign": {"agree": 3, "disagree": 0}, "on_each_pair's_order": {"agree": 3, "disagree": 0}}, "PBE0-D3(BJ) against ωB97M-V": {"on_each_member's_sign": {"agree": 3, "disagree": 0}, "on_each_pair's_order": {"agree": 3, "disagree": 0}, "mean_difference": -0.353, "mean_absolute_difference_as_percent_of_the_mean_size": 4.0, "mean_absolute_difference_in_changes_between_members_as_percent_of_their_mean_size": 23.3}, "r²SCAN-D4 against ωB97M-V": {"on_each_member's_sign": {"agree": 3, "disagree": 0}, "on_each_pair's_order": {"agree": 3, "disagree": 0}, "mean_difference": -0.583, "mean_absolute_difference_as_percent_of_the_mean_size": 6.6, "mean_absolute_difference_in_changes_between_members_as_percent_of_their_mean_size": 44.4}, "B2GP-PLYP-D3(BJ) against ωB97M-V": {"on_each_member's_sign": {"agree": 3, "disagree": 0}, "on_each_pair's_order": {"agree": 3, "disagree": 0}, "mean_difference": 0.03, "mean_absolute_difference_as_percent_of_the_mean_size": 1.2, "mean_absolute_difference_in_changes_between_members_as_percent_of_their_mean_size": 16.5}}}, {"quantity": "the adiabatic ionisation energy, in eV", "methods_and_checks": ["Single points in PySCF, in a triple-zeta basis with diffuse functions (quadruple zeta for CCSD(T)), on ωB97X-D3(BJ) structures, with a shared spin–orbit shift and, unless the value is vertical, zero-point energy. A member may never have been made. Each ion has the lowest form that any start reached. Other isomers weren't searched for, and may lie lower. The check that follows covers only the members that are marked as within it. On 34 measured adiabatic ionisation energies of main-group molecules (mostly small hydrides, halides and alkyls, and none of Ga, In, Sn or Zn), ωB97M-V is off by a mean of 0.16 eV (1.6%), which passes the limit of 3% that was set beforehand, as do its trends."], "members": [{"member": "ZnMe2", "ωB97M-V": 9.04, "PBE0-D3(BJ)": 8.81, "r²SCAN-D4": 8.74, "B2GP-PLYP-D3(BJ)": 8.92, "CCSD(T)": 9.0}, {"member": "ZnMe(dmae)", "note": "ZnMe(dmae)⁺ has 1 stretched or broken Zn–N bond (4.64 Å). So this value isn't comparable with an intact ion's.", "ωB97M-V": 7.67, "PBE0-D3(BJ)": 7.46, "r²SCAN-D4": 7.38, "B2GP-PLYP-D3(BJ)": 7.67}, {"member": "Zn(dmae)2", "note": "Zn(dmae)2⁺ has 1 stretched or broken Zn–N bond (3.37 Å). So this value isn't comparable with an intact ion's.", "ωB97M-V": 7.4, "PBE0-D3(BJ)": 7.17, "r²SCAN-D4": 7.05, "B2GP-PLYP-D3(BJ)": 7.38}], "agreement": {"margin": 0.05, "all methods": {"on_each_member's_sign": {"agree": 3, "disagree": 0}, "on_each_pair's_order": {"agree": 3, "disagree": 0}}, "PBE0-D3(BJ) against ωB97M-V": {"on_each_member's_sign": {"agree": 3, "disagree": 0}, "on_each_pair's_order": {"agree": 3, "disagree": 0}, "mean_difference": -0.223, "mean_absolute_difference_as_percent_of_the_mean_size": 2.8, "mean_absolute_difference_in_changes_between_members_as_percent_of_their_mean_size": 1.2}, "r²SCAN-D4 against ωB97M-V": {"on_each_member's_sign": {"agree": 3, "disagree": 0}, "on_each_pair's_order": {"agree": 3, "disagree": 0}, "mean_difference": -0.313, "mean_absolute_difference_as_percent_of_the_mean_size": 3.9, "mean_absolute_difference_in_changes_between_members_as_percent_of_their_mean_size": 3.7}, "B2GP-PLYP-D3(BJ) against ωB97M-V": {"on_each_member's_sign": {"agree": 3, "disagree": 0}, "on_each_pair's_order": {"agree": 3, "disagree": 0}, "mean_difference": -0.0467, "mean_absolute_difference_as_percent_of_the_mean_size": 0.6, "mean_absolute_difference_in_changes_between_members_as_percent_of_their_mean_size": 7.3}}}, {"quantity": "the peak of the total cross section for ionisation by electrons, in Å²", "methods_and_checks": ["The binary-encounter-Bethe (BEB) model, on PySCF's Hartree–Fock orbitals with its threshold moved to DFT's ionisation energy, or on G₀W₀'s levels from ωB97X-D3(BJ). Both have core potentials beyond Ne. On 13 measured peak cross sections of main-group molecules (etchants, CO2 and halides of Si, Ga, Ge and Sn), BEB on Hartree–Fock's levels is off by a mean of 1.54 Å² (20.6%), and it misses the limits that were set beforehand (20% in values, 50% in their differences, and 85% of those with the right sign). On those 13, BEB on G₀W₀'s levels is off by 22.7%, and misses the limits too. On 7 more (alcohols, oxides of nitrogen and C2H2), which are too few to judge, the two are off by 12.5% and 20.6%, or 16.1% and 19.5% with a rough value for SiMe4."], "members": [{"member": "ZnMe2", "BEB on Hartree–Fock's levels": 9.07, "BEB on G₀W₀'s levels": 9.72}, {"member": "ZnMe(dmae)", "BEB on Hartree–Fock's levels": 19.3, "BEB on G₀W₀'s levels": 21.1}, {"member": "Zn(dmae)2", "BEB on Hartree–Fock's levels": 29.7, "BEB on G₀W₀'s levels": 33.4}], "agreement": {"BEB on G₀W₀'s levels against BEB on Hartree–Fock's levels": {"on_each_member's_sign": {"agree": 3, "disagree": 0}, "on_each_pair's_order": {"agree": 3, "disagree": 0}, "mean_difference": 2.05, "mean_absolute_difference_as_percent_of_the_mean_size": 10.6, "mean_absolute_difference_in_changes_between_members_as_percent_of_their_mean_size": 14.8}}}, {"quantity": "the mean static electronic polarisability, in Å³", "methods_and_checks": ["ωB97M-V without its VV10 term, in PySCF, with all electrons in x2c-TZVPPall and diffuse functions. The polarisability is the electronic part alone, from the dipole in small static fields. The check that follows covers only the members that are marked as within it. On 16 measured polarisabilities (of hydrides, halides, three metallocenes and OsO4), ωB97M-V is off by a mean of 0.31 Å³ (3.6%), which passes the limit of 6% that was set beforehand, as do its trends."], "members": [{"member": "ZnMe2", "ωB97M-V": 7.84}, {"member": "ZnMe(dmae)", "ωB97M-V": 14.7}, {"member": "Zn(dmae)2", "ωB97M-V": 21.4}]}]}